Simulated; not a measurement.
{"formula": "Ba2AgN", "space_group": "R3m", "property": "band gap", "method": {"name": "HSE06, without phonons or spin–orbit coupling, but for the values that name the coupling", "program": "dft", "known_error": "In our tests on 80 compounds of Cu or Ag, HSE06 missed the measured gap by 0.35 eV on average, and was usually too narrow."}, "notes": ["HSE06's band edges were sought on its k-mesh, at points where the ground state's bands lie at or near their edges, and where its own levels pointed to a narrower gap. So a place that symmetry doesn't fix is usually taken from those bands, and is only rough.", "Coordinates of k are in the reciprocal axes of the conventional cell."], "structure": {"cell": {"a": 3.997, "c": 24.485}, "sites": [["Ba", "3a", 0, 0, 0], ["Ba", "3a", 0, 0, 0.2113], ["Ag", "3a", 0, 0, 0.4394], ["N", "3a", 0, 0, 0.606]], "relaxed_in": "r²SCAN+rVV10", "starting_structure": "a calculated one from the Alexandria database"}, "values": {"band_gap_eV": 0.81, "gap_type": "indirect", "valence_top_at": "near k = (0.29, 0.3, 1.42)", "conduction_bottom_at": "zone-boundary point k = (0, 0, 1.5)", "least_direct_gap_eV": 1.03, "least_direct_gap_at": "zone-boundary point k = (0, 0.5, 1)", "band_gap_with_spin_orbit_eV": 0.75}, "ground_state": {"method": "r²SCAN+rVV10", "program": "dft", "energy_above_hull_meV_per_atom": 82, "band_gap_eV": 0.68, "magnetic_order": "none"}, "notes_on_the_results": {"notes": ["The gap with spin–orbit coupling is HSE06's, less the 0.06 eV that the coupling takes from the gap in r²SCAN on this structure."]}, "run_times": {"this_property": ["HSE06 single point with band energies (4 atoms, 196 k-points, bands at 3 k-points): 21 s on 16 vCPUs (AMD EPYC).", "HSE06 single point (4 atoms, 196 k-points): 13 s on 16 vCPUs (AMD EPYC).", "r²SCAN single point, 2 runs (4 atoms): 6 s (100 k-points) and 10 s (392 k-points) on 4 vCPUs (AMD EPYC).", "r²SCAN single point with band energies, 3 runs (4 atoms, 242 k-points): from 10 s (bands at 63 k-points) to 16 s (bands at 151 k-points) on 4 vCPUs (AMD EPYC), summing to 36 s.", "r²SCAN+SOC single point with band energies (4 atoms, 196 k-points, with a search for the band edges over many further k-points): 12 s on 16 vCPUs (AMD EPYC).", "Together these used 16 vCPU-minutes.", "Of these, the runs added for a study of the band edges with spin–orbit coupling (methods run: r²SCAN, r²SCAN+SOC) used 6.7 vCPU-minutes.", "A calculation may also rest on runs that weren't added for it."]}}